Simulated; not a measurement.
{"formula": "Ba2Cu3Al5", "space_group": "Ibam", "property": "relaxed structure and formation energy", "method": {"name": "r²SCAN", "program": "dft", "known_error": "On alloys and other crystals with few anions or none in our tests, it missed measured formation enthalpies by 0.05 eV per atom and volumes by 1.5% on average. Its competing phases and elements may have used any of our builds. Put on one zero, their energies agreed within 0.13 meV per atom in nine of ten, but about one magnetic run in fifty ended in another state."}, "notes": ["A learned potential took the relaxation's first steps, and DFT finished it. No distortion of lower symmetry was looked for, except any that an order of spins or orbitals brings, so the crystal may be unstable against one.", "The hull is built from a list of measured and predicted phases of these elements, in the same method. Most of those were relaxed by a learned potential and then loosely by DFT, which in a few left the potential's cell as it was.", "In our tests the cohesive energies of 22 transition metals missed by 0.4 eV per atom on average, and a compound carries its elements' errors in proportion.", "The states at the Fermi level are averaged over about 0.1 eV.", "A label such as Cu1 counts that element's sites, in the structure's order.", "The formation energy is relative to bcc Ba, fcc Cu and fcc Al.", "Our list of phases has no other structure of this formula, so none was compared."], "structure": {"cell": {"a": 11.144, "b": 12.569, "c": 6.178}, "sites": [["Ba", "8j", 0.2412, 0.127, 0], ["Cu", "4a", 0, 0, 0.25], ["Cu", "8j", 0.1286, 0.3825, 0], ["Al", "4b", 0.5, 0, 0.25], ["Al", "8g", 0, 0.2717, 0.25], ["Al", "8j", 0.1127, 0.8765, 0]], "relaxed_in": "r²SCAN", "before_relaxation": {"source": "a guess, made by putting other elements into a known structure and scaling its cell", "space_group": "Ibam", "cell": {"a": 10.661, "b": 12.572, "c": 6.36}, "sites": [["Ba", "8j", 0.2497, 0.1273, 0], ["Cu", "4a", 0, 0, 0.25], ["Cu", "8j", 0.1265, 0.3777, 0], ["Al", "4b", 0.5, 0, 0.25], ["Al", "8g", 0, 0.2563, 0.25], ["Al", "8j", 0.1274, 0.8783, 0]]}}, "values": {"formation_energy_eV_per_atom": -0.186, "energy_above_hull_meV_per_atom": 142, "cohesive_energy_eV_per_atom": 3.56, "band_gap_eV": 0.0, "states_at_fermi_level_per_eV_per_atom": 0.54, "unenhanced_sommerfeld_coefficient_mJ_per_K2_per_mol_of_atoms": 1.27, "density_g_per_cm3": 4.61, "volume_Å3_per_atom": 21.63, "magnetic_order": "none", "dimensions_of_bonding": 3, "is_polar": false, "nearest_neighbours_Å": {"Cu–Al": 2.52, "Ba–Cu": 3.4}, "neighbours": {"Ba": "6 Cu at 3.40 to 3.49 Å and 10 Al at 3.40 to 3.64 Å", "Cu1": "4 Al at 2.52 Å, 2 Cu at 3.09 Å and 4 Ba at 3.49 Å [2 more Al at 3.41 Å]", "Cu2": "5 Al (2 at 2.53, 2 at 2.57 and 1 at 2.88 Å) and 4 Ba (1 at 3.40, 2 at 3.41 and 1 at 3.45 Å)", "Al1": "4 Cu at 2.57 Å, 4 Al (2 at 2.87 and 2 at 3.09 Å) and 4 Ba at 3.64 Å [distorted cuboctahedron]", "Al2": "2 Cu at 2.53 Å, 5 Al (2 at 2.73, 1 at 2.87 and 2 at 3.09 Å) and 4 Ba (2 at 3.51 and 2 at 3.59 Å) [1 more Cu at 3.41 Å]", "Al3": "3 Cu (2 at 2.52 and 1 at 2.88 Å), 2 Al at 2.73 Å and 4 Ba (2 at 3.40, 1 at 3.46 and 1 at 3.53 Å)"}, "lowest_mixture_of_other_formulas": [{"formula": "BaCu2Al3", "space_group": "Cmcm", "share_of_atoms": 0.9, "formation_energy_eV_per_atom": -0.336, "structure_is_from": "OQMD"}, {"formula": "Ba4Al5", "space_group": "P6_3/mmc", "share_of_atoms": 0.09, "formation_energy_eV_per_atom": -0.292, "structure_is_from": "the Materials Project"}, {"formula": "Ba", "share_of_atoms": 0.01}], "energy_above_that_mixture_meV_per_atom": 142}, "notes_on_the_results": {"notes": ["No lower state came from starting with parallel spins."]}, "run_times": {"relaxation_and_ground_state": ["The learned potential PET-MAD, first guess at the structure, which DFT may not use (20 atoms): 18 s on 4 vCPUs (AMD EPYC).", "r²SCAN single point, 2 runs (20 atoms): 18 s (96 k-points, light settings) and 22 s (24 k-points, spin-polarised) on 4 vCPUs (Intel Xeon).", "r²SCAN single point, 3 runs (20 atoms): from 8 s (96 k-points, spin-polarised, light settings) to 9 s (256 k-points) on 16 vCPUs (AMD EPYC), summing to 25 s.", "r²SCAN relaxation (20 atoms, 96 k-points, 7 steps): 12 s on 16 vCPUs (AMD EPYC).", "r²SCAN single point with band energies (20 atoms, 144 k-points, bands at 117 k-points): 28 s on 16 vCPUs (Intel Xeon).", "Together these used 21 vCPU-minutes."]}}